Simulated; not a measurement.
{"formula": "CsRb2TiCl6", "space_group": "Pmmn", "property": "magnetic ground state among collinear orders", "method": {"name": "r²SCAN+U+rVV10 (U = 1.4 eV on Ti)", "program": "dft", "known_error": "On oxides and halides with a U in our tests, it told rightly whether a magnet has a net moment or is an antiferromagnet in 158 of 184, missed measured ordered moments by 0.3 μB on average, and gave an order to 10 of 11 that really have none. Its competing phases and elements may have used any of our builds. Put on one zero, their energies agreed within 0.13 meV per atom in nine of ten, but about one magnetic run in fifty ended in another state."}, "notes": ["The moments are spins alone, and a site's is that within a sphere whose radius is about 0.4 of its atom's shortest bond.", "In our tests on five chlorides and bromides, the gap in r²SCAN with a U was up to 1.5 eV too narrow.", "A U can give moments to a compound with one d electron that really has none, as it does the metal SrVO₃, and VO₂, whose ions really pair."], "caution": "Some of these results are doubtful; see the notes after them.", "structure": {"origin_choice": 2, "cell": {"a": 7.069, "b": 10.926, "c": 9.187}, "sites": [["Cs", "2a", 0.25, 0.25, 0.1663], ["Rb", "4e", 0.25, 0.0427, 0.6593], ["Ti", "2b", 0.25, 0.75, 0.3244], ["Cl", "4e", 0.25, 0.5254, 0.3193], ["Cl", "4f", 0.5032, 0.25, 0.8573], ["Cl", "4f", 0.5162, 0.25, 0.4789]], "relaxed_in": "r²SCAN+U+rVV10 (U = 1.4 eV on Ti)", "starting_structure": "a calculated one from the Alexandria database"}, "values": {"magnetic_order": "ferromagnetic", "kind_of_order_is_decided_in_this_method": false, "net_moment_μB_per_formula_unit": 1.0, "magnetisation_T": 0.033, "site_moments_μB": {"Ti": 0.83}, "list_of_orders": [{"order": "spins opposed in all of the Ti–Ti pairs at 7.07 Å, half at 7.26 Å and half at 8.82 Å", "energy_meV_per_magnetic_atom": -0.1}, {"order": "spins opposed in none of the Ti–Ti pairs at 7.07 Å, all at 7.26 Å and none at 8.82 Å", "energy_meV_per_magnetic_atom": -0.1}, {"order": "spins opposed in none of the Ti–Ti pairs at 7.07 Å, all at 7.26 Å and all at 8.82 Å", "energy_meV_per_magnetic_atom": -0.1}, {"order": "spins opposed in none of the Ti–Ti pairs at 7.07 Å, half at 7.26 Å and half at 8.82 Å", "energy_meV_per_magnetic_atom": 0.0}, {"order": "parallel spins", "energy_meV_per_magnetic_atom": 0}]}, "ground_state": {"method": "r²SCAN+U+rVV10", "program": "dft", "energy_above_hull_meV_per_atom": 45}, "notes_on_the_results": {"notes": ["By their coarse meshes of k-points, the list's energies can be several meV off.", "The magnetic order is undecided, since the lowest states are too close to rank with confidence. One of them has opposed spins and no net moment, and the values are for another. The spins lie 7.1 Å or more apart and hardly couple, so they would be paramagnetic at all but the lowest temperatures.", "No state is clearly lower than this one, of those found from seven collinear starts. The list's distances and energies, per Ti, are from rougher runs with fewer k-points, on the structure relaxed from parallel spins. With the two compared states relaxed and with the full k-points, the lowest of them lies 0.1 meV per Ti below this state, which is too little to count. The gap depends on the order: in r²SCAN+U+rVV10 and on the same k-points, another state, with opposed spins and no net moment, has a gap that is 0.09 eV wider. In the rougher runs, an opposed order at −0.1 meV per Ti has a gap in r²SCAN+U+rVV10 that is 0.15 eV wider than parallel spins'. The list leaves out further states, from 0.0 up.", "The electrons with a U may settle in several states, and this is the lowest that a search found in this cell."]}}